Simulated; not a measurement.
{"formula": "CsAgI2", "space_group": "I4/mcm", "property": "relaxed structure and formation energy", "method": {"name": "r²SCAN+rVV10", "program": "our DFT code"}, "notes": ["A learned potential took the relaxation's first steps, and DFT finished it. No distortion of lower symmetry was looked for, except any that an order of spins or orbitals brings, so the crystal may be unstable against one.", "The values with spin–orbit coupling rest on a further run, with no atom moved. All the others leave it out. In our tests on six compounds, our DFT code and VASP differed by 0.01 eV per atom on average in the coupling's effect on the formation energy.", "The hull is built from a list of measured and predicted phases of these elements, in the same method. Most of those were relaxed by a learned potential and then loosely by DFT, which in a few left the potential's cell as it was.", "In our tests the cohesive energies of 22 transition metals missed by 0.4 eV per atom on average, and a compound carries its elements' errors in proportion.", "The formation energy is relative to bcc Cs, fcc Ag and solid I₂.", "r²SCAN+rVV10 puts Cu's and Ag's filled d levels too high, so such a compound's gap is typically 1 to 2 eV too narrow, and can close.", "With spin–orbit coupling a gap in r²SCAN+rVV10 is usually too narrow, so it needn't be nearer the real one than the gap without."], "structure": {"cell": {"a": 8.776, "c": 8.003}, "sites": [["Cs", "4a", 0, 0, 0.25], ["Ag", "4b", 0, 0.5, 0.25], ["I", "8h", 0.1678, 0.6678, 0]], "relaxed_in": "r²SCAN+rVV10", "before_relaxation": {"source": "a calculated one from the Alexandria database", "space_group": "I4/mcm", "cell": {"a": 9.036, "c": 8.24}, "sites": [["Cs", "4a", 0, 0, 0.25], ["Ag", "4b", 0, 0.5, 0.25], ["I", "8h", 0.162, 0.662, 0]]}}, "values": {"formation_energy_eV_per_atom": -1.036, "energy_above_hull_meV_per_atom": 6, "cohesive_energy_eV_per_atom": 2.75, "band_gap_eV": 3.16, "gap_is_direct": true, "least_direct_gap_eV": 3.16, "density_g_per_cm3": 5.33, "volume_Å3_per_atom": 38.52, "magnetic_order": "none", "formation_energy_with_spin_orbit_eV_per_atom": -1.022, "band_gap_with_spin_orbit_eV": 2.89, "least_direct_gap_with_spin_orbit_eV": 2.89, "dimensions_of_bonding": 3, "is_polar": false, "nearest_neighbours_Å": {"Ag–I": 2.89, "Cs–I": 3.83}, "neighbours": {"Cs": "8 I at 3.83 Å [CsI₈ square antiprism]", "Ag": "4 I at 2.89 Å [AgI₄ tetrahedron, angles 92 to 119°]", "I": "2 Ag at 2.89 Å (88° apart) and 4 Cs at 3.83 Å"}, "lowest_mixture_of_other_formulas": [{"formula": "CsAg2I3", "space_group": "Pnma", "share_of_atoms": 0.5, "formation_energy_eV_per_atom": -0.788, "structure_is_from": "the Materials Project"}, {"formula": "Cs2AgI3", "space_group": "Pnma", "share_of_atoms": 0.5, "formation_energy_eV_per_atom": -1.296, "structure_is_from": "the Materials Project"}], "energy_above_that_mixture_meV_per_atom": 6}, "notes_on_the_results": {"notes": ["Through its 4 I, Ag shares edges with 2 Ag. That count leaves out Cs.", "Another structure of this formula, one built by analogy in space group Cmcm, lies 1 meV per atom above the crystal, which counts as a tie, and its volume is about 5% larger.", "No moments survive from a start with parallel spins.", "The band gap is direct, at Γ."], "on_the_method": {"known_error": "On compounds with a large volume per atom in our tests, it missed measured formation enthalpies by 0.06 eV per atom and volumes by 1.7% on average. Its competing phases and elements may have used any of our builds. Put on one zero, their energies agreed within 0.13 meV per atom in nine of ten, but about one magnetic run in fifty ended in another state."}}, "run_times": {"relaxation_and_ground_state": ["The learned potential PET-MAD, first guess at the structure, which DFT may not use (8 atoms): 8 s on 4 vCPUs (AMD EPYC).", "Our DFT code, r²SCAN+rVV10 single point, 2 runs (8 atoms, 3×3×3 k-mesh): 10 s and 17 s (spin-polarised) on 4 vCPUs (Intel Xeon).", "Our DFT code, r²SCAN+rVV10 relaxation (8 atoms, 3×3×3 k-mesh, 5 steps): 14 s on 4 vCPUs (Intel Xeon).", "Our DFT code, r²SCAN+rVV10 relaxation (8 atoms, 5×5×5 k-mesh, 3 steps): 11 s on 16 vCPUs (Intel Xeon).", "Our DFT code, r²SCAN+rVV10 single point with band energies, 2 runs (8 atoms, 3×3×3 k-mesh): 10 s (bands at 3 k-points) and 15 s (bands at 36 k-points) on 4 vCPUs (Intel Xeon).", "Our DFT code, r²SCAN+rVV10+SOC single point with band energies, 2 runs (8 atoms, 3×3×3 k-mesh): 8 s (with a search for the band edges over many further k-points) and 13 s (bands at 8 k-points) on 16 vCPUs (Intel Xeon).", "Together these used 13 vCPU-minutes."]}}